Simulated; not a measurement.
{"formula": "MnIn2Cl2F2", "space_group": "C2/m", "property": "magnetic ordering temperature, exchange couplings and magnons", "method": {"name": "r²SCAN+U+rVV10 (U = 1.7 eV on Mn) fit to collinear orders' energies, with a classical Monte Carlo", "program": "The DFT code and UppASD 6.0.2", "known_error": "On oxides and fluorides with a U it was mostly too low, and came within a quarter of the measured ordering temperature for 7 of 9 in our first test but only 1 of 11 in a second, where it gave 0.1 to 2 times the measured one, and it was far too high for a ferromagnetic iodide."}, "notes": ["These values belong to the calculated collinear order, which may well not be the real one, and another order would have others.", "The couplings are from the energies of collinear orders, with the relaxed crystal held. 14 runs were made, in cells of up to 28 atoms. The k-meshes have 18 to 40 points.", "The Curie–Weiss temperature is much rougher than an ordering temperature, and can have the wrong sign where couplings compete.", "With the same couplings, quantum spins S would have mean-field and Curie–Weiss temperatures (S + 1)/S times as large as these classical ones.", "With a U the couplings and magnons may still be too strong. Classical spins order too low, which can hide that in the temperature.", "The remaining notes are on the crystal's structure and ground state.", "In our tests on five chlorides and bromides, the gap in r²SCAN with a U was up to 1.5 eV too narrow. We have tested no fluoride, whose gap may be several eV too narrow.", "r²SCAN+U+rVV10 can choose the wrong magnetic order, or give one to a crystal that really has none."], "caution": "Some of these results are doubtful; see the notes after them.", "values": {"neel_temperature_K": null}, "structure": {"cell": {"a": 12.344, "b": 3.646, "c": 7.002, "beta": 107.66}, "sites": [["Mn", "2a", 0, 0, 0], ["In", "4i", 0.2137, 0, 0.7242], ["Cl", "4i", 0.4818, 0, 0.7425], ["F", "4i", 0.1774, 0, 0.0509]], "relaxed_in": "r²SCAN+U+rVV10 (U = 1.7 eV on Mn)", "starting_structure": "a calculated one from the Alexandria database"}, "ground_state": {"method": "r²SCAN+U+rVV10", "program": "dft", "energy_above_hull_meV_per_atom": 28, "magnetic_order": "antiferromagnetic"}, "notes_on_the_results": {"notes": ["The fit is too poor for any of the figures below to be given as a value. Such a misfit comes from couplings of more than two spins, from orbitals that are filled differently in different orders, or from longer couplings than could be fitted.", "They are fitted to E = −Σ J e·e over pairs of unit vectors, so a positive J favours parallel spins. There are 4 couplings, out to 7.3 Å, which take in those of longer bonds. The fit misses the energies by 0.13 meV per spin, where those energies span 2.0 meV per spin. The spins are Mn 5.0 μB, by the orders' net moments.", "The chief couplings in meV, each with the first atom's number of such neighbours and how their spins lie: Mn–Mn −0.65 (2 at 3.65 Å, opposed), −0.08 (4 at 6.44 Å, half opposed), −0.25 (2 at 7.00 Å, opposed), −0.29 (2 at 7.29 Å, parallel).", "All of one atom's couplings add up to: Mn +1.23 meV. In such a sum each counts as positive where it favours this order. In the model, parallel spins lie 2.0 meV per spin above this order, with the structure held.", "Cooled in UppASD, the model ends in a spiral or canted state, 0.19 meV per spin below this order. That gain is 23.5% of the cooled state's energy. In that state the Mn–Mn pairs at 3.65 Å that are opposed in this order have a mean cosine of −0.50, and the Mn–Mn pairs at 7.29 Å that are parallel in this order have a mean cosine of −0.50. The gain is under twice what the fit misses its own energies by, so it doesn't show which state is really lower.", "In a classical Monte Carlo (UppASD) the cooled state orders at 3.1 K, against 6.2 K in mean field. That state isn't the collinear order that was calculated. The Curie–Weiss temperature is −10 K for these classical spins."]}, "run_times": {"this_property": ["r²SCAN+U+rVV10 single point, 8 runs (spin-polarised): from 6 s (14 atoms, 36 k-points) to 25 s (28 atoms, 20 k-points) on 16 vCPUs (Intel Xeon), summing to 1.7 min.", "r²SCAN+U+rVV10 single point, 6 runs (14 atoms, 40 k-points, spin-polarised): 18 to 30 s each on 4 vCPUs (Intel Xeon), summing to 2.4 min.", "UppASD, classical Heisenberg Monte Carlo temperature scan with the model's ground state (2 spins and 10 couplings per cell, supercells of some thousands of spins): 30 s on 16 vCPUs (AMD EPYC).", "Together these used 44 vCPU-minutes."]}}